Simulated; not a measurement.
{"formula": "LiIn", "space_group": "Fd-3m", "property": "sound speeds, the Debye temperature, and rough estimates of the thermal conductivity", "method": {"name": "Christoffel's equation for sound, starting from the crystal as relaxed in vdW-DF-cx", "program": "VASP 6.6.1", "run_in": "vdW-DF-cx", "by_quantity": ["Debye temperature, longitudinal speed of sound, transverse speed of sound: vdW-DF-cx, from the elastic constants"], "in_general": "The elastic constants, from strained cells in the ground state's own method, give the speeds and the Debye temperature. Cahill's model gives the conductivity of a glass, and Slack's formula a rough one for the crystal, with no scattering calculated and the anharmonicity guessed from Poisson's ratio. In our test on 51 measured crystals, with r²SCAN's elastic constants, Slack's was typically off by a factor of 2.6, either way. The ground state's own program gives the stresses. Our own scripts fit the elastic constants to them, and apply the published formulas."}, "structure": {"origin_choice": 2, "cell": {"a": 6.819}, "sites": [["Li", "8a", 0.125, 0.125, 0.125], ["In", "8b", 0.375, 0.375, 0.375]], "relaxed_in": "vdW-DF-cx", "starting_structure": "a measured one from the Crystallography Open Database"}, "values": {"longitudinal_sound_speed_of_a_polycrystal_in_km/s": 3.25, "shear_sound_speed_of_a_polycrystal_in_km/s": 1.6, "Debye_mean_of_the_sound_speeds_in_km/s": 1.64, "highest_sound_speed_in_any_direction_in_km/s": 3.89, "lowest_sound_speed_in_any_direction_in_km/s": 0.77, "acoustic_impedance_of_a_polycrystal_in_MRayl": 16.6, "Debye_temperature_from_the_elastic_constants_in_K": 180, "least_lattice_thermal_conductivity_at_300_K_by_Cahill's_model_in_W/(m_K)": 0.47, "lattice_thermal_conductivity_at_300_K_by_Slack's_formula_in_W/(m_K)": null}, "notes_on_the_results": {"notes": ["Sound, from the elastic constants by VASP's vdW-DF-cx: in a polycrystal 3.25 km/s lengthwise and 1.60 in shear, from a bulk modulus of 36.6 GPa, a shear modulus of 13.1 GPa and a density of 5.10 g/cm³. Its acoustic impedance is 16.6 MRayl.", "The three waves' speeds in km/s are 2.82, 2.44 and 2.44 along a. Over all directions they range from 0.77 to 3.89.", "Debye temperature: 180 K, from a mean speed of 1.64 km/s, which is over the single crystal's directions and weights the slowest waves most.", "Cahill's model gives 0.47 W/(m K) at 300 K for the conductivity that its lattice would have as a glass, which is roughly the least that it could have.", "In vdW-DF-cx it is a metal, whose electrons carry and scatter heat, so Slack's estimate is left out."]}, "run_times": {"this_calculation": ["The learned potential PET-OMat, finite-difference Hessian to precondition DFT's relaxation, 2 runs (4 atoms): 9 s each on 4 vCPUs (AMD EPYC).", "VASP, vdW-DF-cx relaxation in a fixed cell for the elastic constants, 2 runs (4 atoms, 15×15×15 k-mesh, 3 steps): 5.1 to 5.2 min each on 16 vCPUs.", "Together these used 2.7 vCPU-hours."]}}